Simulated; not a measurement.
{"formula": "Zr2AgC", "space_group": "R-3m", "property": "orbital make-up of the electronic states", "method": {"name": "r²SCAN, with Löwdin's projections of the states", "program": "our DFT code", "known_error": "In our tests on 61 crystals, our DFT code and VASP agreed within 0.05 eV on a centre and 1 point on a share nine times in ten, but another choice of orbitals often changes a share by 10 to 60% of itself, and typically moves a centre by 0.1 eV, or by 0.3 for an early metal's d and 0.7 for a metal's p."}, "notes": ["Our DFT code projects the states on free atoms' orbitals, made orthogonal by Löwdin's method, and our own script averages over energy, so counts and shares are approximate.", "A shell's centre is the mean energy of the middle 80% of its filled states, over all its element's atoms, and its marks are the means around their 10% and 90% points. Its count includes its share of the bonds, so a formally empty shell has one too.", "Energies are from the Fermi level, and states are counted down to −12 eV, or −17 for Zr 4d and C 2p. A shell may have gaps between its marks, so its centre is a mean and needn't be a level. Weight in a distant band can pull a mark far out, and the centre too.", "Densities of states are of both spins, and are converged to about 5%, except beside narrow peaks and in dips. Those at the Fermi level are averaged over about 0.1 eV, so beside a steep edge they take in its tail.", "The rest of the states lies in shells that aren't named, such as most elements' outer s, or in no orbital, as between the atoms. Most metals' empty p shells aren't projected on, so their neighbours' counts and shares take in part of that weight."], "caution": "The crystal's structure or ground state is in some doubt; see the notes after the results.", "values": {"filled_shells": {"Zr 4d": {"electrons_per_atom": 2.9, "centre_eV": -2.4, "lower_mark_eV": null, "upper_mark_eV": -0.3}, "Ag 4d": {"electrons_per_atom": 9.8, "centre_eV": -4.79, "lower_mark_eV": -5.3, "upper_mark_eV": -4.0}, "C 2p": {"electrons_per_atom": 3.3, "centre_eV": -3.24, "lower_mark_eV": -4.5, "upper_mark_eV": -2.3}}, "states_at_the_fermi_level_per_eV_per_atom": 0.61, "mean_states_per_eV_per_atom_in_ranges_from_the_fermi_level": {"−1.5 to 0 eV": 0.59, "−0.3 to 0 eV": 0.55, "0 to 0.3 eV": 0.67, "0 to 1.5 eV": 0.51}, "shares_at_the_fermi_level_percent": {"Zr 4d": 68, "C 2p": 4, "Ag 4d": 3, "the rest": 25}, "states_at_the_fermi_level_per_eV_per_atom_of_its_element": {"Zr 4d": 0.84, "Ag 4d": 0.068, "C 2p": 0.1}}, "structure": {"cell": {"a": 3.319, "c": 21.893}, "sites": [["Zr", "6c", 0, 0, 0.2247], ["Ag", "3a", 0, 0, 0], ["C", "3b", 0, 0, 0.5]], "relaxed_in": "r²SCAN", "starting_structure": "a calculated one from the Alexandria database"}, "ground_state": {"method": "r²SCAN", "program": "our DFT code", "energy_above_hull_meV_per_atom": 73, "magnetic_order": "ferromagnetic", "kind_of_order_is_decided_in_this_method": false}, "notes_on_the_results": {"notes": ["Part of Zr 4d lies far down, among the s bands, which pull its lower mark down to −6.9 eV, so that isn't given as a value.", "Within 1.5 eV of the Fermi level the density of states, per eV and atom and averaged over about 0.1 eV, is highest (0.89) at −0.40 eV. It stays above half of that from −1.23 to +0.28 eV. Within 1.5 eV of the Fermi level it is lowest (0.22) at the lower end of that range.", "The remaining notes are on the crystal's structure and ground state.", "Another structure of this formula, one from OQMD in space group Cmcm, lies 71 meV per atom below the crystal.", "The magnetic order is undecided, since a rougher run with opposed spins, which are slight within the atomic spheres, ended near or below parallel spins and wasn't followed up. DFT often gives a metal weak moments that the real one lacks, so this one's may not be real."]}, "run_times": {"this_property": ["Our DFT code, r²SCAN single point with density of states (4 atoms, 12×12×12 k-mesh, 23×23×23 k-mesh for the density of states, spin-polarised): 49 s on 16 vCPUs (Intel Xeon)."]}}